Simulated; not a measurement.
{"material": "amorphous C₄₆Si₂₂H₁₈N₁₄ at 2.382 g/cm³", "nominal_atomic_percent": {"C": 46.0, "H": 18.0, "N": 14.0, "Si": 22.0}, "how_its_cells_were_made": "Learned potentials (NEPs) cooled 6 melts of about 113 atoms (starting temperature 3900 to 4000 K) at 8.8 to 35 K/ps, at the stated density. Of several coolings of each, the amorphous one of lowest energy was annealed by the learned potential PET-MAD. The amorphous ones were 6 from NEP89. VASP, in r²SCAN+rVV10 without spin, then relaxed each glass's atoms at 0 K. Springs hindered gas molecules from forming while it was hot. The density is an input. So fast a quench leaves far more dangling bonds than a real film has, and the composition may really crystallise or unmix.", "cell": "Number 3 of 6. One cell's values scatter about the glass's.", "atoms_in_the_cell": {"C": 52, "H": 21, "N": 15, "Si": 25}, "structure": {"method": "A learned potential's quench, last relaxed in r²SCAN+rVV10 by our DFT code.", "cubic_cell_side_angstrom": 10.279, "positions_angstrom": {"C": [[9.14, 8.37, 6.03], [8.65, 5.35, 5.09], [7.82, 1.6, 8.05], [5.52, 9.06, 0.89], [1.52, 9.8, 2.59], [5.83, 3.96, 5.9], [4.87, 5.92, 4.72], [2.69, 0.62, 2.65], [7.32, 7.47, 10.17], [9.61, 7.45, 7.19], [2.54, 7.17, 10.24], [4.73, 1.37, 9.72], [3.76, 0.38, 1.62], [4.74, 3.12, 5.6], [6.91, 3.26, 6.54], [4.71, 6.94, 3.81], [1.34, 2.19, 3.94], [2.43, 8.21, 5.15], [1.32, 6.01, 4.37], [7.69, 0.16, 8.58], [4.29, 3.59, 0.07], [5.39, 5.41, 9.0], [2.57, 3.12, 1.99], [3.51, 0.79, 6.13], [6.5, 7.85, 7.39], [3.27, 5.49, 2.45], [3.33, 0.56, 7.7], [3.43, 2.79, 0.89], [7.29, 6.03, 5.18], [9.08, 4.05, 5.43], [0.77, 7.27, 7.84], [8.4, 2.52, 9.13], [1.28, 4.78, 3.59], [6.58, 2.2, 7.42], [3.82, 1.34, 0.59], [4.57, 1.86, 6.23], [5.27, 2.68, 9.76], [2.33, 4.5, 2.61], [8.61, 1.72, 6.68], [2.51, 9.62, 8.09], [4.26, 4.82, 9.57], [6.24, 8.52, 10.23], [4.79, 0.61, 8.35], [4.74, 9.6, 1.84], [1.03, 5.7, 8.24], [5.39, 1.55, 7.33], [3.33, 6.83, 3.14], [2.14, 2.04, 2.8], [9.7, 8.31, 4.57], [5.91, 5.45, 5.66], [8.29, 3.15, 6.19], [2.3, 7.05, 4.23]], "H": [[4.14, 5.29, 1.83], [6.25, 1.61, 1.94], [3.0, 9.22, 8.99], [7.89, 0.19, 9.66], [0.97, 5.87, 5.41], [3.98, 5.3, 4.79], [2.0, 8.89, 2.21], [2.99, 3.49, 8.18], [7.09, 6.18, 4.11], [3.28, 7.62, 2.38], [1.0, 5.05, 7.36], [9.43, 6.44, 6.77], [3.2, 0.42, 3.61], [3.41, 7.81, 0.11], [2.31, 6.64, 0.88], [8.21, 1.1, 4.45], [9.17, 9.42, 6.35], [8.48, 3.49, 8.63], [8.02, 1.01, 6.07], [8.51, 9.83, 8.19], [3.97, 3.45, 4.91]], "N": [[8.61, 0.69, 3.62], [1.2, 1.77, 9.38], [10.01, 4.11, 0.37], [8.94, 6.18, 2.36], [3.53, 6.75, 7.51], [7.12, 1.76, 1.43], [9.8, 1.32, 1.17], [6.97, 8.77, 4.18], [1.21, 2.24, 6.73], [9.05, 8.95, 1.89], [7.29, 4.45, 0.84], [8.33, 5.53, 8.73], [9.04, 3.33, 2.84], [0.45, 9.42, 10.07], [10.02, 6.86, 0.1]], "Si": [[9.67, 6.47, 3.94], [9.92, 5.38, 9.46], [2.84, 5.9, 8.91], [0.94, 0.12, 8.79], [8.59, 1.77, 2.3], [8.84, 4.55, 1.67], [0.92, 7.82, 9.67], [8.09, 7.23, 8.38], [1.8, 1.26, 5.41], [7.32, 7.89, 5.71], [1.06, 9.25, 4.39], [2.36, 7.97, 7.03], [0.03, 3.5, 4.05], [2.29, 2.21, 8.09], [4.02, 9.31, 5.4], [8.79, 7.43, 1.12], [10.27, 0.99, 6.89], [0.08, 10.0, 1.36], [5.32, 8.73, 3.61], [6.11, 9.4, 8.49], [8.49, 9.26, 3.51], [7.02, 2.86, 0.1], [10.03, 2.42, 10.13], [6.98, 5.57, 9.86], [5.25, 6.42, 7.43]]}}, "density": {"method": "It's an input.", "g_per_cm3": 2.38}, "pressure": {"method": "The static pressure at that density, in r²SCAN+rVV10 by our DFT code.", "known_error": "It was within 1.5 GPa of VASP's in 19 films. It depends on the quench, and isn't a prediction of a deposited film's stress.", "gpa": -1.5}, "thermal_conductivity": {"method": "Calculated by the harmonic theory of Allen and Feldman, in r²SCAN+rVV10 without spin, by our plane-wave PAW DFT code. That relaxed the cell's atoms again at its volume, to 0.003 eV/Å, and found its force constants by perturbation theory, at 500 eV and the k-point (¼, ¼, ¼). They were interpolated to 4×4×4 wavevectors. The long-ranged forces of the Born charges are left out in this cell, where the filled and empty levels at that k-point, which may be a defect's, lie within 0.5 eV, and the levels there are smeared by 0.05 eV. A mode's diffusivity sums its couplings to the others by the heat flux, and we gave that sum's delta function a Gaussian's standard deviation of 2.1 meV, which is four spacings of the lower half of the modes. The modes have Bose–Einstein statistics, and the structure is frozen at every temperature. Anharmonicity, the long free paths of sound waves, any electrons' heat and a film's interfaces are left out.", "known_error": "It failed its check, and can read far too low. For 17 films of silicon nitride, silicon and carbon at room temperature, it gave a median 0.7 of the measured value, and 0.4 to 1.0 for eight in ten. It told them apart no better than one constant does. Hydrogenated silicon came out at a third of the measured value, and a bulk diamond-like carbon at under a tenth. Three carbon films read 0.8 to 1.5 at room temperature, and 0.4 to 0.9 at 100 K.", "cautions": ["Some of these results are doubtful; see the notes after them."], "at_300_k_w_per_m_k": 1.06, "along_x_y_and_z_at_300_k_w_per_m_k": [1.05, 1.13, 0.995], "by_temperature_w_per_m_k": {"100 K": 0.407, "150 K": 0.646, "200 K": 0.828, "250 K": 0.961, "300 K": 1.06, "400 K": 1.19, "500 K": 1.26, "600 K": 1.31}, "notes_on_the_results": {"cautions": ["In this cell, halving or doubling the Gaussian changes the value at 100 K by 18%."]}}, "run_times": ["r²SCAN+rVV10 relaxation, perturbation theory and Allen–Feldman sums in our DFT code (113 atoms): 524 s on 16 vCPUs (AMD EPYC)."]}